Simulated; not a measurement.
{"formula": "MgMnZrS4", "space_group": "Imma", "property": "Bader charges", "method": {"name": "r²SCAN, with Bader's analysis of the density", "program": "our DFT code", "known_error": "In our tests on over 100 crystals, our DFT code's and VASP's mean charges of an element differed by 0.01 e in the median, and by about 0.3 e at most, in perchlorates, where our DFT code's match a calculation with all the electrons."}, "notes": ["A Bader charge is not an oxidation state: in a salt it's usually smaller, and in an alloy it also counts how the atoms share the space.", "Our own script averages the atoms' charges, and gives any maximum of the density on a bond between two like atoms of a non-metal or metalloid to those atoms.", "The remaining notes are on the crystal's structure and ground state.", "r²SCAN can choose the wrong magnetic order, or give one to a crystal that really has none."], "caution": "The crystal's structure or ground state is in some doubt; see the notes after the results.", "values": {"mean_charges_e": {"Mg": 1.68, "Mn": 1.31, "Zr": 2.24, "S": -1.31}, "mean_basin_volumes_Å3": {"Mg": 6.6, "Mn": 11.5, "Zr": 12.5, "S": 30.1}}, "structure": {"cell": {"a": 7.448, "b": 7.539, "c": 10.75}, "sites": [["Mg", "4e", 0, 0.25, 0.6403], ["Mn", "4c", 0.25, 0.25, 0.25], ["Zr", "4a", 0, 0, 0], ["S", "8h", 0, 0.0202, 0.2374], ["S", "8i", 0.2377, 0.25, 0.0019]], "relaxed_in": "r²SCAN", "starting_structure": "a calculated one from the Alexandria database"}, "ground_state": {"method": "r²SCAN", "program": "our DFT code", "energy_above_hull_meV_per_atom": 45, "magnetic_order": "antiferromagnetic"}, "notes_on_the_results": {"notes": ["The remaining notes are on the crystal's structure and ground state.", "Calculated moments can open a gap as narrow as this crystal's in one that is really a metal, as r²SCAN's do in TaSe₂, though a real gap may also be wider."]}, "run_times": {"this_property": ["Our DFT code, r²SCAN single point with Bader charges (28 atoms, 150 k-points, spin-polarised): 43 s on 16 vCPUs (AMD EPYC)."]}}